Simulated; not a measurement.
{"material": "Al₀.₅Ga₀.₅N/In₀.₂₅Al₀.₇₅N on GaN(0001)", "family": "junctions of wurtzite nitrides and oxides", "design": {"substrate": "GaN", "face": "0001", "first": "Al0.5Ga0.5N", "second": "In0.25Al0.75N"}, "junction": "Al₀.₅Ga₀.₅N/In₀.₂₅Al₀.₇₅N on GaN(0001)", "substrate": "GaN", "face": "0001", "method": "VASP 6.6.1, with our DFT code for larger cells. Each layer is strained to the substrate's lattice and relaxed in r²SCAN+rVV10. Its band edges are HSE06's, plus the shift that spin–orbit coupling gives the valence edge in r²SCAN. A superlattice of the two, relaxed in r²SCAN, lines them up. An alloy's conduction edge is the centre of its lowest unfolded valley. For the second layer, our DFT code then relaxed the small cell and several random ones of 256 atoms in r²SCAN+rVV10, under the same strain, and calculated their levels in HSE06. The random cells' mean edges take the place of the small cell's. They are lined up with that cell by the mean potential at their atoms. The two programs' energies are matched at the small cell's highest filled and lowest empty levels, and our DFT code's unfolded weights are scaled to match VASP's in the small cell. The superlattice, the spin–orbit shift and the structures that are shown are the small cell's.", "check_against_measurements": {"summary": "Against ten measured wurtzite junctions, all with GaN or ZnO as one side, changes in the barrier for holes were worse than predicting none. That comes from ScAlN on GaN, which missed a second-hand value (Jin et al., 2020, as quoted by Lonergan et al., 2026) by 0.79 eV. Our DFT code gives the same barrier within 0.01, and the cause is unchecked. Scandium was left out of these rules after that was seen. The other nine missed by 0.07 on average, where their measured barriers average only 0.11 and none is over 0.25, so they miss the bar too. Of four barriers for electrons, two came out at about half the measured value, and one at over twice it. Larger barriers are unchecked, and the gaps weren't scored.", "properties": {"barrier for electrons": {"bar": "missed, with only four measured junctions against the six needed, which were 0.18 eV off on barriers that average 0.33", "least_change_taken_as_resolved": "0.35 eV"}, "barrier for holes": {"bar": "missed, with an error in a change of 0.25 eV, or 0.09 without one junction with scandium, where predicting no change has 0.17 and the bar is half of that", "least_change_taken_as_resolved": "0.35 eV"}}, "failed": {"barrier for holes, counting one junction with scandium, which was then left out of the family": "an error in a change of 0.25 eV, against a bar of 0.09 and 0.17 for predicting no change"}}, "limits": "The atoms are at rest and the interfaces abrupt. Each layer is taken as coherent and uniform, whether or not it could be grown so. This method's gaps are mostly too small, by up to about 0.3 eV in cubic III–V compounds, 0.5 in cubic II–VI ones and 0.9 in ZnO, so it can close a narrow gap that is really open. On this polar face the layers' polarisation gives them fields. The barriers are the steps at the interfaces, without those. In the second layer, the small cell lines indium up in a chain, which tends to lift and split its top valence levels. That is why the edges are from larger cells. The splitting and the structures that are shown, the superlattice's too, have the chain, and aren't the random alloy's. The random cells' standard errors are only from the scatter between them, and their edges aren't known to have converged with their size. In the second layer, the highest level of some random cells is a tail state with little of Γ's weight, and their band itself lies lower. The alloy of the first layer has only its small cell. An alloy's small cell can split its top valence bands without any strain, which lifts its valence edge. The small cell also mixes the valleys, so the conduction edge can lie 0.3 eV or more above the cell's lowest level, and is then uncertain by about 0.1. The line-up is the mean over two cuts of the alloy's cell, of which the first is shown. The check against measurements was made without the larger cells, so it doesn't test that step.", "definition": "A barrier is the step in energy that a carrier meets in passing from the first layer into the second, as the mean of the superlattice's two interfaces. For electrons it is the second layer's conduction edge less the first's, and for holes the first layer's valence edge less the second's.", "barriers_eV": {"HSE06": {"electrons": -0.545, "holes": -0.018}, "HSE06 with spin–orbit coupling": {"electrons": -0.545, "holes": -0.016}}, "alignment_as_calculated": "of type I, with both carriers in the second layer, though its smaller barrier is near enough to zero for the method's error to change the type", "fields_along_0001_in_the_superlattices_layers_MV_per_cm": [1.8, -1.6], "first_layer": {"material": "Al0.5Ga0.5N", "cell": "one special quasirandom structure of 32 atoms", "unstrained_a_by_Vegards_law_A": 3.142, "mean_strain_in_plane_percent": 1.27, "strain_along_growth_axis_percent": -0.5, "mean_tensile_stress_in_plane_GPa": 6.0, "mean_bond_lengths_A": {"Al–N": 1.906, "Ga–N": 1.957}, "band_gap_eV": {"HSE06": 4.12, "HSE06 with spin–orbit coupling": 4.121}, "HSE06_valleys_above_conduction_edge_eV": {"Γ": [0.0], "U": [1.61, 1.62, 1.62], "K": [2.23], "M": [2.25, 2.27, 2.3]}, "r2SCAN_splitting_of_top_two_valence_bands_by_strain_and_the_cells_low_symmetry_eV": 0.084, "structure_before_relaxing": {"cell_A": [[6.364, 0.0, 0.0], [-3.182, 5.511, 0.0], [0.0, 0.0, 10.075]], "symbols": ["Al", "N", "Al", "N", "Ga", "N", "Ga", "N", "Al", "N", "Al", "N", "Ga", "N", "Ga", "N", "Al", "N", "Ga", "N", "Al", "N", "Ga", "N", "Ga", "N", "Al", "N", "Ga", "N", "Al", "N"], "positions_A": [[0.0, 1.837, 1.259], [0.0, 1.837, 3.149], [1.591, 0.919, 3.778], [1.591, 0.919, 0.63], [0.0, 1.837, 6.297], [0.0, 1.837, 8.186], [1.591, 0.919, 8.816], [1.591, 0.919, 5.667], [-1.591, 4.593, 1.259], [-1.591, 4.593, 3.149], [0.0, 3.674, 3.778], [0.0, 3.674, 0.63], [-1.591, 4.593, 6.297], [-1.591, 4.593, 8.186], [0.0, 3.674, 8.816], [0.0, 3.674, 5.667], [3.182, 1.837, 1.259], [3.182, 1.837, 3.149], [4.773, 0.919, 3.778], [4.773, 0.919, 0.63], [3.182, 1.837, 6.297], [3.182, 1.837, 8.186], [4.773, 0.919, 8.816], [4.773, 0.919, 5.667], [1.591, 4.593, 1.259], [1.591, 4.593, 3.149], [3.182, 3.674, 3.778], [3.182, 3.674, 0.63], [1.591, 4.593, 6.297], [1.591, 4.593, 8.186], [3.182, 3.674, 8.816], [3.182, 3.674, 5.667]]}, "structure_after_relaxing": {"cell_A": [[6.364, 0.0, 0.0], [-3.182, 5.511, 0.0], [0.0, 0.0, 10.101]], "symbols": ["Al", "N", "Al", "N", "Ga", "N", "Ga", "N", "Al", "N", "Al", "N", "Ga", "N", "Ga", "N", "Al", "N", "Ga", "N", "Al", "N", "Ga", "N", "Ga", "N", "Al", "N", "Ga", "N", "Al", "N"], "positions_A": [[0.003, 1.836, 1.266], [0.034, 1.854, 3.161], [1.595, 0.919, 3.743], [1.593, 0.917, 0.713], [0.009, 1.838, 6.275], [0.005, 1.837, 8.224], [1.597, 0.92, 8.846], [1.63, 0.937, 5.647], [-1.597, 4.591, 1.264], [-1.597, 4.592, 3.171], [-0.006, 3.673, 3.743], [-0.037, 3.654, 0.701], [-1.593, 4.594, 6.276], [-1.627, 4.577, 8.237], [-0.005, 3.676, 8.846], [-0.002, 3.676, 5.636], [3.18, 1.844, 1.257], [3.146, 1.862, 3.148], [4.768, 0.926, 3.761], [4.771, 0.96, 0.695], [3.174, 1.842, 6.285], [3.175, 1.879, 8.19], [4.765, 0.925, 8.831], [4.736, 0.938, 5.715], [1.6, 4.587, 1.256], [1.596, 4.553, 3.208], [3.188, 3.669, 3.759], [3.223, 3.651, 0.635], [1.595, 4.584, 6.285], [1.625, 4.571, 8.251], [3.185, 3.668, 8.833], [3.185, 3.631, 5.653]]}}, "second_layer": {"material": "In0.25Al0.75N", "cell": "one special quasirandom structure of 32 atoms, and 12 random cells of 256 for its edges", "unstrained_a_by_Vegards_law_A": 3.212, "mean_strain_in_plane_percent": -0.93, "strain_along_growth_axis_percent": 0.93, "mean_tensile_stress_in_plane_GPa": -3.3, "mean_bond_lengths_A": {"Al–N": 1.905, "In–N": 2.1}, "band_gap_eV": {"HSE06": 3.557, "HSE06 with spin–orbit coupling": 3.56}, "standard_errors_of_the_random_cells_mean_eV": {"valence_edge": 0.025, "conduction_edge": 0.009, "gap": 0.03}, "small_cells_HSE06_valleys_above_its_own_conduction_edge_eV": {"Γ": [0.0], "U": [1.8, 1.79, 1.79], "K": [2.21], "M": [2.65, 2.62, 2.6]}, "small_cells_r2SCAN_splitting_of_top_two_valence_bands_by_strain_and_its_low_symmetry_eV": 0.212, "small_cells_own_highest_level_above_the_valence_edge_eV": 0.071, "structure_before_relaxing": {"cell_A": [[6.364, 0.0, 0.0], [-3.182, 5.511, 0.0], [0.0, 0.0, 10.37]], "symbols": ["In", "N", "Al", "N", "Al", "N", "Al", "N", "Al", "N", "In", "N", "Al", "N", "Al", "N", "Al", "N", "Al", "N", "In", "N", "Al", "N", "Al", "N", "Al", "N", "In", "N", "Al", "N"], "positions_A": [[0.0, 1.837, 1.296], [0.0, 1.837, 3.241], [1.591, 0.919, 3.889], [1.591, 0.919, 0.648], [0.0, 1.837, 6.481], [0.0, 1.837, 8.426], [1.591, 0.919, 9.074], [1.591, 0.919, 5.833], [-1.591, 4.593, 1.296], [-1.591, 4.593, 3.241], [0.0, 3.674, 3.889], [0.0, 3.674, 0.648], [-1.591, 4.593, 6.481], [-1.591, 4.593, 8.426], [0.0, 3.674, 9.074], [0.0, 3.674, 5.833], [3.182, 1.837, 1.296], [3.182, 1.837, 3.241], [4.773, 0.919, 3.889], [4.773, 0.919, 0.648], [3.182, 1.837, 6.481], [3.182, 1.837, 8.426], [4.773, 0.919, 9.074], [4.773, 0.919, 5.833], [1.591, 4.593, 1.296], [1.591, 4.593, 3.241], [3.182, 3.674, 3.889], [3.182, 3.674, 0.648], [1.591, 4.593, 6.481], [1.591, 4.593, 8.426], [3.182, 3.674, 9.074], [3.182, 3.674, 5.833]]}, "structure_after_relaxing": {"cell_A": [[6.364, 0.0, 0.0], [-3.182, 5.511, 0.0], [0.0, 0.0, 10.408]], "symbols": ["In", "N", "Al", "N", "Al", "N", "Al", "N", "Al", "N", "In", "N", "Al", "N", "Al", "N", "Al", "N", "Al", "N", "In", "N", "Al", "N", "Al", "N", "Al", "N", "In", "N", "Al", "N"], "positions_A": [[0.014, 1.835, 1.274], [0.015, 1.711, 3.361], [1.579, 0.891, 3.894], [1.717, 0.845, 0.571], [-0.004, 1.798, 6.531], [-0.014, 1.81, 8.501], [1.592, 0.897, 9.108], [1.482, 0.834, 5.826], [-1.594, 4.614, 1.245], [-1.696, 4.683, 3.125], [-0.018, 3.708, 3.943], [-0.018, 3.819, 0.591], [-1.616, 4.593, 6.532], [-1.632, 4.587, 8.469], [-0.03, 3.68, 9.098], [-0.114, 3.601, 6.071], [3.171, 1.817, 1.283], [3.17, 1.826, 3.239], [4.784, 0.911, 3.844], [4.645, 0.863, 0.628], [3.193, 1.857, 6.5], [3.18, 1.849, 8.637], [4.755, 0.915, 9.172], [4.905, 0.982, 5.718], [1.582, 4.607, 1.238], [1.694, 4.664, 3.147], [3.198, 3.702, 3.767], [3.186, 3.665, 0.696], [1.656, 4.598, 6.568], [1.603, 4.586, 8.69], [3.189, 3.671, 9.203], [3.339, 3.761, 5.649]]}}, "superlattice_before_relaxing": {"cell_A": [[6.364, 0.0, 0.0], [-3.182, 5.511, 0.0], [0.0, 0.0, 30.763]], "symbols": ["Al", "N", "Al", "N", "Ga", "N", "Ga", "N", "Al", "N", "Al", "N", "Ga", "N", "Ga", "N", "Al", "N", "Ga", "N", "Al", "N", "Ga", "N", "Ga", "N", "Al", "N", "Ga", "N", "Al", "N", "Al", "N", "Al", "N", "Al", "N", "Al", "N", "Al", "N", "Ga", "N", "Ga", "N", "Al", "N", "In", "N", "Al", "N", "Al", "N", "Al", "N", "Al", "N", "In", "N", "Al", "N", "Al", "N", "Al", "N", "Al", "N", "In", "N", "Al", "N", "Al", "N", "Al", "N", "In", "N", "Al", "N", "In", "N", "Al", "N", "Al", "N", "In", "N", "Al", "N", "Al", "N", "Al", "N", "Al", "N"], "positions_A": [[0.003, 1.836, 1.266], [0.034, 1.854, 3.161], [1.595, 0.919, 3.743], [1.593, 0.917, 0.713], [0.009, 1.838, 6.275], [0.005, 1.837, 8.224], [1.597, 0.92, 8.846], [1.63, 0.937, 5.647], [-1.597, 4.591, 1.264], [-1.597, 4.592, 3.171], [-0.006, 3.673, 3.743], [-0.037, 3.654, 0.701], [-1.593, 4.594, 6.276], [-1.627, 4.577, 8.237], [-0.005, 3.676, 8.846], [-0.002, 3.676, 5.636], [3.18, 1.844, 1.257], [3.146, 1.862, 3.148], [4.768, 0.926, 3.761], [4.771, 0.96, 0.695], [3.174, 1.842, 6.285], [3.175, 1.879, 8.19], [4.765, 0.925, 8.831], [4.736, 0.938, 5.715], [1.6, 4.587, 1.256], [1.596, 4.553, 3.208], [3.188, 3.669, 3.759], [3.223, 3.651, 0.635], [1.595, 4.584, 6.285], [1.625, 4.571, 8.251], [3.185, 3.668, 8.833], [3.185, 3.631, 5.653], [0.003, 1.836, 11.366], [0.034, 1.854, 13.262], [1.595, 0.919, 13.844], [1.593, 0.917, 10.814], [-1.597, 4.591, 11.365], [-1.597, 4.592, 13.272], [-0.006, 3.673, 13.844], [-0.037, 3.654, 10.802], [3.18, 1.844, 11.358], [3.146, 1.862, 13.249], [4.768, 0.926, 13.862], [4.771, 0.96, 10.796], [1.6, 4.587, 11.357], [1.596, 4.553, 13.309], [3.188, 3.669, 13.86], [3.223, 3.651, 10.735], [0.014, 1.835, 16.425], [0.015, 1.711, 18.512], [1.579, 0.891, 19.045], [1.717, 0.845, 15.723], [-0.004, 1.798, 21.682], [-0.014, 1.81, 23.652], [1.592, 0.897, 24.259], [1.482, 0.834, 20.978], [-1.594, 4.614, 16.396], [-1.696, 4.683, 18.277], [-0.018, 3.708, 19.095], [-0.018, 3.819, 15.742], [-1.616, 4.593, 21.684], [-1.632, 4.587, 23.62], [-0.03, 3.68, 24.249], [-0.114, 3.601, 21.222], [3.171, 1.817, 16.434], [3.17, 1.826, 18.391], [4.784, 0.911, 18.995], [4.645, 0.863, 15.78], [3.193, 1.857, 21.651], [3.18, 1.849, 23.788], [4.755, 0.915, 24.324], [4.905, 0.982, 20.869], [1.582, 4.607, 16.389], [1.694, 4.664, 18.299], [3.198, 3.702, 18.918], [3.186, 3.665, 15.848], [1.656, 4.598, 21.719], [1.603, 4.586, 23.841], [3.189, 3.671, 24.355], [3.339, 3.761, 20.801], [0.014, 1.835, 26.833], [0.015, 1.711, 28.92], [1.579, 0.891, 29.453], [1.717, 0.845, 26.131], [-1.594, 4.614, 26.805], [-1.696, 4.683, 28.685], [-0.018, 3.708, 29.503], [-0.018, 3.819, 26.15], [3.171, 1.817, 26.842], [3.17, 1.826, 28.799], [4.784, 0.911, 29.403], [4.645, 0.863, 26.188], [1.582, 4.607, 26.797], [1.694, 4.664, 28.707], [3.198, 3.702, 29.326], [3.186, 3.665, 26.256]]}, "superlattice_after_relaxing": {"cell_A": [[6.364, 0.0, 0.0], [-3.182, 5.511, 0.0], [0.0, 0.0, 30.763]], "symbols": ["Al", "N", "Al", "N", "Ga", "N", "Ga", "N", "Al", "N", "Al", "N", "Ga", "N", "Ga", "N", "Al", "N", "Ga", "N", "Al", "N", "Ga", "N", "Ga", "N", "Al", "N", "Ga", "N", "Al", "N", "Al", "N", "Al", "N", "Al", "N", "Al", "N", "Al", "N", "Ga", "N", "Ga", "N", "Al", "N", "In", "N", "Al", "N", "Al", "N", "Al", "N", "Al", "N", "In", "N", "Al", "N", "Al", "N", "Al", "N", "Al", "N", "In", "N", "Al", "N", "Al", "N", "Al", "N", "In", "N", "Al", "N", "In", "N", "Al", "N", "Al", "N", "In", "N", "Al", "N", "Al", "N", "Al", "N", "Al", "N"], "positions_A": [[-0.008, 1.796, 1.229], [0.024, 1.824, 3.131], [1.586, 0.911, 3.731], [1.594, 0.889, 0.618], [0.003, 1.834, 6.264], [0.003, 1.837, 8.215], [1.594, 0.919, 8.847], [1.627, 0.933, 5.634], [-1.622, 4.587, 1.263], [-1.622, 4.589, 3.161], [-0.017, 3.657, 3.7], [-0.048, 3.646, 0.822], [-1.597, 4.587, 6.262], [-1.627, 4.576, 8.226], [-0.007, 3.674, 8.846], [-0.01, 3.667, 5.605], [3.17, 1.829, 1.195], [3.135, 1.854, 3.101], [4.756, 0.919, 3.75], [4.751, 0.933, 0.599], [3.168, 1.835, 6.284], [3.174, 1.876, 8.188], [4.766, 0.925, 8.835], [4.727, 0.934, 5.702], [1.61, 4.584, 1.257], [1.597, 4.548, 3.2], [3.177, 3.656, 3.752], [3.214, 3.646, 0.551], [1.583, 4.576, 6.273], [1.621, 4.571, 8.243], [3.184, 3.668, 8.824], [3.177, 3.62, 5.644], [0.006, 1.845, 11.39], [0.041, 1.872, 13.301], [1.624, 0.922, 13.841], [1.593, 0.923, 10.82], [-1.598, 4.592, 11.368], [-1.596, 4.596, 13.272], [0.002, 3.71, 13.869], [-0.034, 3.658, 10.804], [3.184, 1.856, 11.355], [3.154, 1.885, 13.242], [4.753, 0.929, 13.866], [4.778, 0.966, 10.802], [1.607, 4.589, 11.36], [1.61, 4.558, 13.31], [3.195, 3.678, 13.893], [3.226, 3.657, 10.723], [0.032, 1.846, 16.407], [0.026, 1.721, 18.507], [1.587, 0.9, 19.04], [1.744, 0.866, 15.716], [0.003, 1.804, 21.684], [-0.013, 1.811, 23.666], [1.59, 0.897, 24.274], [1.486, 0.837, 20.982], [-1.58, 4.63, 16.377], [-1.689, 4.693, 18.269], [-0.01, 3.717, 19.086], [0.012, 3.84, 15.76], [-1.608, 4.597, 21.69], [-1.629, 4.587, 23.636], [-0.03, 3.677, 24.267], [-0.108, 3.606, 21.224], [3.182, 1.837, 16.435], [3.181, 1.84, 18.396], [4.797, 0.923, 18.995], [4.651, 0.87, 15.804], [3.197, 1.86, 21.655], [3.178, 1.847, 23.801], [4.755, 0.915, 24.331], [4.912, 0.989, 20.875], [1.605, 4.617, 16.402], [1.711, 4.674, 18.311], [3.211, 3.712, 18.927], [3.194, 3.677, 15.816], [1.658, 4.604, 21.724], [1.601, 4.585, 23.855], [3.189, 3.67, 24.361], [3.346, 3.766, 20.814], [0.002, 1.821, 26.868], [-0.006, 1.691, 28.974], [1.591, 0.895, 29.462], [1.708, 0.84, 26.155], [-1.607, 4.607, 26.827], [-1.724, 4.674, 28.721], [-0.012, 3.714, 29.471], [-0.024, 3.809, 26.182], [3.169, 1.816, 26.846], [3.166, 1.825, 28.803], [4.752, 0.898, 29.445], [4.64, 0.859, 26.198], [1.584, 4.604, 26.805], [1.703, 4.666, 28.717], [3.175, 3.683, 29.376], [3.182, 3.661, 26.263]]}, "run_times": ["r²SCAN+rVV10 relaxation of the 32-atom cell in our DFT code (32 atoms): 13 s on 16 vCPUs (AMD EPYC).", "HSE06 levels of the 32-atom cell in our DFT code (32 atoms): 23 s on 16 vCPUs (AMD EPYC).", "r²SCAN+rVV10 relaxation of a random cell of 256 atoms in our DFT code, 12 runs (256 atoms): 140 to 280 s each on 32 vCPUs (AMD EPYC, Intel Xeon).", "HSE06 levels of a random cell of 256 atoms in our DFT code, 12 runs (256 atoms): 11 to 18 s each on one H200."]}